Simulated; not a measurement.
{"formula": "ZnBeS2", "space_group": "P3m1", "property": "relaxed structure and formation energy", "method": {"name": "r²SCAN", "program": "dft", "known_error": "On compounds other than oxides and halides in our tests, it missed measured formation enthalpies by 0.06 eV per atom and volumes by 1.6% on average. Its competing phases and elements may have used any of our builds. Put on one zero, their energies agreed within 0.13 meV per atom in nine of ten, but about one magnetic run in fifty ended in another state."}, "notes": ["A learned potential took the relaxation's first steps, and DFT finished it. No distortion of lower symmetry was looked for, except any that an order of spins or orbitals brings, so the crystal may be unstable against one.", "The hull is built from a list of measured and predicted phases of these elements, in the same method. Most of those were relaxed by a learned potential and then loosely by DFT, which in a few left the potential's cell as it was.", "A label such as S1 counts that element's sites, in the structure's order.", "The formation energy is relative to hcp Zn, hcp Be and orthorhombic S₈.", "The gap in r²SCAN is typically 20 to 30% too narrow, by our tests."], "structure": {"cell": {"a": 3.62, "c": 5.992}, "sites": [["Zn", "1a", 0, 0, 0], ["Be", "1b", "1/3", "2/3", 0.4965], ["S", "1a", 0, 0, 0.3864], ["S", "1b", "1/3", "2/3", 0.8468]], "relaxed_in": "r²SCAN", "before_relaxation": {"source": "a calculated one from the Alexandria database", "space_group": "P3m1", "cell": {"a": 3.639, "c": 6.03}, "sites": [["Zn", "1a", 0, 0, 0], ["Be", "1b", "1/3", "2/3", 0.4959], ["S", "1a", 0, 0, 0.3876], ["S", "1b", "1/3", "2/3", 0.8446]]}}, "values": {"formation_energy_eV_per_atom": -1.046, "energy_above_hull_meV_per_atom": 56, "cohesive_energy_eV_per_atom": 3.84, "band_gap_eV": 3.58, "gap_is_direct": false, "least_direct_gap_eV": 3.81, "density_g_per_cm3": 3.38, "volume_Å3_per_atom": 17.0, "magnetic_order": "none", "dimensions_of_bonding": 3, "is_polar": true, "nearest_neighbours_Å": {"Be–S": 2.1, "Zn–S": 2.28}, "neighbours": {"Zn": "4 S (3 at 2.28 and 1 at 2.32 Å) [ZnS₄ tetrahedron, angles 105 to 114°]", "Be": "4 S (1 at 2.10 and 3 at 2.19 Å) [BeS₄ tetrahedron]", "S1": "3 Be at 2.19 Å and 1 Zn at 2.32 Å", "S2": "1 Be at 2.10 Å and 3 Zn at 2.28 Å"}, "shortest_distances_of_other_pairs_Å": {"Zn–Zn": 3.62, "Be–Be": 3.62, "Zn–Be": 3.64}, "lowest_mixture_of_other_formulas": [{"formula": "BeS", "space_group": "F-43m", "share_of_atoms": 0.5, "formation_energy_eV_per_atom": -1.222, "structure_is_from": "the Materials Project"}, {"formula": "ZnS", "space_group": "F-43m", "share_of_atoms": 0.5, "formation_energy_eV_per_atom": -0.982, "structure_is_from": "the Materials Project"}], "energy_above_that_mixture_meV_per_atom": 56}, "notes_on_the_results": {"notes": ["Through its 4 S, Zn shares corners with 6 Zn (Zn–S–Zn 105°) and 6 Be. Through its 4 S, Be shares corners with 6 Zn and 6 Be (Be–S–Be 111°).", "Another structure of this formula, one from the Materials Project in space group R3m, lies 5 meV per atom below the crystal. That structure has a formation energy of −1.051 eV per atom and 17.0 Å³ per atom, and is listed with 4 atoms in its primitive cell. On its own mesh of k-points, that structure's gap is 3.3 eV in r²SCAN.", "No moments survive from a start with parallel spins.", "The band gap is indirect, from Γ to a point near k = (0.46, 0, 0.37). The least direct gap lies at Γ. Here k is in the reciprocal axes of the conventional cell."]}, "run_times": {"relaxation_and_ground_state": ["The learned potential PET-MAD, first guess at the structure, which DFT may not use (4 atoms): 18 s on 4 vCPUs (Intel Xeon).", "r²SCAN single point, 2 runs (4 atoms): 5 s (196 k-points, spin-polarised) and 6 s (700 k-points) on 4 vCPUs (AMD EPYC).", "r²SCAN relaxation (4 atoms, 196 k-points, 4 steps): 6 s on 4 vCPUs (AMD EPYC).", "r²SCAN single point with band energies, 2 runs (4 atoms, 196 k-points): 6 s (bands at 118 k-points) and 7 s (bands at 37 k-points) on 4 vCPUs (AMD EPYC).", "Together these used 3.2 vCPU-minutes."]}}